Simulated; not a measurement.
{"reaction": "Ag(NH2) → Ag + NH2", "what": "Loss of NH2 from amidosilver as a radical, in the gas", "ligands": {"NH2": "amido"}, "about": "Each species is calculated as one uncharged molecule in vacuum, in its lowest form found, whatever its form in a real solid, liquid or vapour. Molecules are chosen to fill series, and some have never been made.", "series": ["Loss of NH2 from M(NH2) as a radical, in the gas", "Loss of X from AgX as a radical, in the gas"], "method": {"program": "The DFT code, in Gaussian basis sets, with all electrons and scalar relativity (X2C).", "structures": "Shapes, conformers and spins were searched with the learned potential OrbMol-v2. The lowest few of each spin were then relaxed in PBE0-D3(BJ), which also gave the harmonic vibrations. That used x2c-TZVPPall on C and H, and the energies' basis on other atoms.", "energies": "Single points on those structures, each with a search for lower electronic states, in x2c-TZVPPall (quadruple zeta from K on) with added diffuse functions, and with no counterpoise correction. Open shells are unrestricted, and so is a singlet where that lowers it. Each species has the spin that is lowest in ωB97M-V, which is the main method. ωB97M(2) is a double hybrid. Its second-order term can fail badly for a partly filled d shell, above all in the first row.", "CCSD(T)": "On restricted Hartree–Fock orbitals, in x2c-TZVPPall, plus MP2's change on going to x2c-QZVPPall with added diffuse functions. Hf to Hg instead have cc-pwCVTZ-PP and cc-pwCVQZ-PP, with core potentials. The valence is correlated, with any shells just under it, and the rest is frozen. It isn't extrapolated to a complete basis.", "thermal_terms": "An ideal gas at 1 bar, of rigid rotors with PBE0-D3(BJ)'s unscaled harmonic vibrations. The entropy of modes under about 100 cm⁻¹ is damped by Grimme's formula. Only one conformer counts, so entropies and free energies of floppy molecules are rough. All the methods share these terms, and the spin–orbit shift.", "charges_and_bond_orders": "Intrinsic charges and spin populations come from the DFT code's own form of intrinsic atomic orbitals, and bond orders are Wiberg–Mayer indices in similar orbitals.", "spin_orbit_coupling": "Its shift is that of self-consistent two-component PBE0, in a triple-zeta basis with spin–orbit core potentials on heavy atoms. A light degenerate radical has its first-order lowering instead, and a free F, Cl or Br atom has its hydride's shift plus that lowering (an atom's from the DFT code's built-in PBE atom)."}, "check_against_measurements": "This reaction counts as unchecked, as the check had too few cases like it. On 30 measured transition metals' bond enthalpies (nearly all to F, Cl or methyl, and none of them to Zr or Hf), ωB97M-V is off by a mean of 18 kJ/mol (4.8%), and passes the marks that were set beforehand.", "check_of_the_search": "Of 139 random reactions that were searched again, with 2.5 times the effort and other random starts, 0 of 263 species and 2 of 32 saddles came out over 4 kJ/mol lower. The largest fall in a barrier was 41 kJ/mol (13%). The reaction enthalpies moved by a mean of 0.1 kJ/mol (0.04%). That leaves out 1 whose repeat hadn't ended.", "products_less_reactants": {"enthalpy_at_298_K_kJ_per_mol": {"ωB97M-V": 188.2, "PBE0-D3(BJ)": 170.3, "r²SCAN-D4": 176.7, "ωB97M(2)": 185.3, "CCSD(T)": 183.8}, "agreement": "The 5 values agree on its sign. They span 18 kJ/mol, or 10% of ωB97M-V's.", "its_parts_kJ_per_mol": {"ωB97M-V electronic energy": 195.4, "spin–orbit shift": 0.4, "PBE0-D3(BJ) zero-point energy": -12.6, "heating to 298 K": 5.1}, "PBE0-D3(BJ)_entropy_at_298_K_J_per_mol_K": 108, "ωB97M-V_Gibbs_energy_at_1_bar_kJ_per_mol": {"298 K": 156, "500 K": 134, "700 K": 111}, "D3(BJ)_dispersion's_part_of_PBE0's_value_kJ_per_mol": 3.2}, "the_broken_bond_in_PBE0-D3(BJ)": {"ligand": "NH2", "distances_Å": {"Ag–N": 2.05}, "bond_order": 0.86, "relaxed_force_constant_N_per_m": 182, "ligand's_intrinsic_charge_e": -0.46, "ligand's_Bader_charge_e": -0.39, "electronic_energy_to_part_the_unrelaxed_fragments_kJ_per_mol": 177, "their_relaxation_afterwards_kJ_per_mol": {"the rest": 0, "the ligand": 0}}, "ceilings_on_the_rate": {"method": "A rough ceiling, as no path was searched: the equilibrium constant, times the rate at which the two products would rejoin if every collision of hard spheres 5 Å across did so, and at most kT/h. A barrier to rejoining, a change of spin or the need to line up makes the real rate lower, perhaps by powers of ten. It's the forward rate alone, in the high-pressure limit, so a small molecule at a reactor's pressure can be far slower, and a surface far faster. The rates aren't checked against measurements, and an error of 10 kJ/mol changes one 8-fold at 300 °C. The methods share their entropies, whose error can be tenfold too, and isn't in the spread.", "200 °C": {"log10_of_the_rate_per_s": {"ωB97M-V": -5.1, "PBE0-D3(BJ)": -3.1, "r²SCAN-D4": -3.8, "ωB97M(2)": -4.8, "CCSD(T)": -4.6}, "spread_across_methods_in_powers_of_ten": 2.0, "in_ωB97M-V": {"set_by": "the products' parting", "ΔH_kJ_per_mol": 189, "log10_of_the_prefactor_of_exp(−ΔH/RT)_per_s": 15.8}}, "300 °C": {"log10_of_the_rate_per_s": {"ωB97M-V": -1.5, "PBE0-D3(BJ)": 0.2, "r²SCAN-D4": -0.4, "ωB97M(2)": -1.2, "CCSD(T)": -1.1}, "spread_across_methods_in_powers_of_ten": 1.6, "in_ωB97M-V": {"set_by": "the products' parting", "ΔH_kJ_per_mol": 189, "log10_of_the_prefactor_of_exp(−ΔH/RT)_per_s": 15.8}}, "400 °C": {"log10_of_the_rate_per_s": {"ωB97M-V": 1.0, "PBE0-D3(BJ)": 2.4, "r²SCAN-D4": 1.9, "ωB97M(2)": 1.3, "CCSD(T)": 1.4}, "spread_across_methods_in_powers_of_ten": 1.4, "in_ωB97M-V": {"set_by": "the products' parting", "ΔH_kJ_per_mol": 189, "log10_of_the_prefactor_of_exp(−ΔH/RT)_per_s": 15.7}}}, "species": [{"species": "Ag(NH2)", "name": "amidosilver", "formula": "H2AgN", "spin": "singlet", "spins_tried": ["singlet", "triplet"], "starts_relaxed": {"by the learned potential": 22, "by DFT, until clearly higher": 10}, "in_PBE0-D3(BJ)": {"bonds_to_the_centre": [{"ligand": "NH2", "count": 1, "distances_Å": {"Ag–N": 2.05}, "bond_order": 0.86, "relaxed_force_constant_N_per_m": 182, "ligand's_intrinsic_charge_e": -0.46}], "centre's_charge_e": {"intrinsic": 0.46, "Bader": 0.39}, "dipole_moment_D": 3.28, "highest_filled_level_eV": -6.16, "orbital_gap_eV": 3.82, "zero_point_energy_kJ_per_mol": 63.1, "entropy_at_298_K_J_per_mol_K": 259, "strongest_harmonic_infrared_bands_[cm⁻¹,km/mol]": [[486, 18], [710, 80], [782, 28], [1535, 4], [3469, 15]], "atoms_Å": "Ag 0.000 0.000 0.000; N -0.202 1.213 -1.640; H -0.245 0.591 -2.445; H -1.139 1.608 -1.583"}}, {"species": "Ag", "name": "silver atom", "formula": "Ag", "spin": "doublet", "⟨S²⟩_in_ωB97M-V": 0.75, "in_PBE0-D3(BJ)": {"centre's_intrinsic_spin_population": 1.0, "dipole_moment_D": 0.0, "highest_filled_level_eV": -5.29, "orbital_gap_eV": 2.48, "zero_point_energy_kJ_per_mol": 0.0, "entropy_at_298_K_J_per_mol_K": 173, "atoms_Å": "Ag 0.000 0.000 0.000"}}, {"species": "NH2", "name": "aminyl radical", "formula": "H2N", "smiles": "[NH2]", "spin": "doublet", "⟨S²⟩_in_ωB97M-V": 0.753}], "run_times": ["search over shapes, conformers and spins, with the learned potential OrbMol-v2, 2 runs (3 to 4 atoms): 13 to 20 s each on 4 vCPUs (AMD EPYC).", "PBE0-D3(BJ) relaxations and vibrations, in the DFT code, 3 runs (1 to 4 atoms): 11 to 184 s each on 4 vCPUs (AMD EPYC).", "single points in four functionals, with PBE0's charges and bond orders, in the DFT code, 3 runs (1 to 4 atoms): 13 to 78 s each on 4 vCPUs (AMD EPYC).", "PBE0 single points without and with spin–orbit coupling, in the DFT code, 3 runs (1 to 4 atoms): 4 to 8 s each on 4 vCPUs (AMD EPYC).", "CCSD(T) in a triple-zeta basis, and MP2 in a quadruple-zeta one, in the DFT code, 3 runs (1 to 4 atoms): 6 to 14 s each on 4 vCPUs (AMD EPYC).", "PBE0-D3(BJ) single points of the two unrelaxed fragments, in the DFT code (1 atoms): 4 s on 4 vCPUs (AMD EPYC)."]}